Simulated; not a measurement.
{"material": "Cmcm ZrGe₂(021) on Fm-3m HfN(100)", "family": "joints between two conductors", "design": {"substrate": "HfN", "film": "ZrGe2", "fit": 1}, "method": "One abrupt interface between two stoichiometric slabs in vacuum, at 0 K, with the film strained to the substrate. Indices are on the axes of each space group's standard setting. Each crystal was relaxed beforehand in r²SCAN+rVV10 in VASP. The learned potential PET-MAD ranked its faces and endings, and with D3 chose the arrangement, and but for magnetic metals and some other magnets set the film's thinning and inner displacements and each slab's far face, which DFT holds as they are. r²SCAN+rVV10 in our DFT code (PAW, 480 eV, dipole correction) relaxed up to 6 Å on each side of the interface, and the same atoms of each slab alone, for up to three pairs of endings. The values are those of the pair with the highest work of separation less the cost of its two cuts, which is the potential's less what the bare slabs gain in DFT.", "check_against_measurements": {"summary": "The works were compared with published values for 30 pairs. The 6 pairs of solid elements, whose values rest on estimated surface energies, were 0.27 J/m² off (root mean square), but the 24 of a metal on a carbide, nitride or boride, mostly measured as liquid drops and then raised by 28% (the median by which the solid metals' calculated surface energies exceed their liquids' measured surface tensions), were 1.3 J/m² too high on average, and their differences hardly beat predicting none (1.15 against 1.26 J/m²). The work functions of 41 faces, nearly all of elements, were 0.31 eV off, and 0.11 eV too low on average. Works between other compounds, and the distance, are unchecked. About a fifth of the library was added after this comparison: most of its magnets, ordered alloys and semimetals, every crystal of over 24 atoms, and those with Pr, Nd or a noble gas.", "properties": {"work of separation": {"bar": "missed, with an error in a change of 1.18 J/m², against a bar of 0.45 and 1.44 for predicting no change", "least_change_taken_as_resolved": "1.45 J/m²"}, "contact potential": {"bar": "missed, with an error in a change of 0.41 eV, against a bar of 0.30 and 0.82 for predicting no change", "least_change_taken_as_resolved": "0.45 eV"}}}, "warnings": ["Nothing tests how far the two crystals would react in time, or whether this interface could be grown. Other faces, endings or oxygen contents can give very different values."], "substrate": {"formula": "HfN", "space_group": "Fm-3m", "lattice_lengths_A": [4.514, 4.514, 4.514], "face": "(100)", "cells_in_the_ending": 1, "outer_planes_before_relaxing": "HfN, HfN at 2.3 Å", "on_the_relaxed_bare_face": "each element's outermost atom lies at a depth of 0.0 Å for N and 0.2 Å for Hf", "bare_work_function_eV": 2.17}, "film": {"formula": "ZrGe2", "space_group": "Cmcm", "lattice_lengths_A": [3.81, 15.131, 3.762], "face": "(021)", "cells_in_the_ending": 1, "outer_planes_before_relaxing": "Ge, Ge at 0.4 Å, Zr₂ at 1.2 Å, Ge at 2.1 Å", "on_the_relaxed_bare_face": "each element's outermost atom lies at a depth of 0.0 Å for Ge and 1.1 Å for Zr", "note": "The lattice lengths are the unstrained crystal's, and the bare levels the strained film's.", "bare_work_function_eV": 4.81}, "fit": "3 cells of ZrGe₂(021) on 10 of HfN(100), with [11-2] along [010], in 101.9 Å² and 192 atoms; the film is strained by +5.0% and +0.5% in the plane and −1.2% along its normal", "values": {"work_of_separation_J_per_m2": 1.87, "shortest_distance_across_A": 2.52, "contact_potential_eV": 2.64}, "standard_errors": {}, "definitions": {"work_of_separation_J_per_m2": "The energy to part the interface into two relaxed slabs, with the film still strained.", "shortest_distance_across_A": "The shortest distance between an atom of the substrate and one of the film.", "contact_potential_eV": "The film's work function less the substrate's, on the bare faces that join."}, "search": ["the learned potential PET-MAD, with D3's dispersion, relaxed 32 placings, and has a work of separation of 1.71 J/m² for this one", "HfN ends, before relaxing and in one cell of its face, in HfN, HfN at 2.3 Å", "ZrGe₂ ends, before relaxing and in one cell of its face, in Ge, Ge at 0.4 Å, Zr₂ at 1.2 Å, Ge at 2.1 Å"], "other_endings": [], "bonding": "shortest distance across 2.52 Å (Ge–N, the film's atom first); contacts within 1.17 times their covalent radii and 0.7 Å of both atoms' shortest: Ge–Hf 11.8 per nm² at 2.69–3.41 Å, Zr–Hf 3.9 per nm² at 3.60–4.01 Å", "structure": {"cell_A": [[-6.384, 6.384, 0.0], [-9.576, -6.384, 0.0], [0.0, 0.0, 40.32]], "symbols": "Hf N Hf N Hf N Hf N Hf N Hf N Hf N Hf N Hf N Hf N Hf N Hf N Hf N Hf N Hf N Hf N Hf N Hf N Hf N Hf N Hf N Hf N Hf N Hf N Hf N Hf N Hf N Hf N Hf N Hf N Hf N Hf N Hf N Hf N Hf N Hf N Hf N Hf N Hf N Hf N Hf N Hf N Hf N Hf N Hf N Hf N Hf N Hf N Hf N Hf N Hf N Hf N Hf N Hf N Hf N Hf N Hf N Hf N Hf N Hf N Ge Ge Zr Zr Ge Ge Ge Ge Zr Zr Ge Ge Ge Ge Zr Zr Ge Ge Ge Ge Zr Zr Ge Ge Ge Ge Zr Zr Ge Ge Ge Ge Zr Zr Ge Ge Ge Ge Zr Zr Ge Ge Ge Ge Zr Zr Ge Ge Ge Ge Zr Zr Ge Ge Ge Ge Zr Zr Ge Ge Ge Ge Zr Zr Ge Ge Ge Ge Zr Zr Ge Ge", "substrate_atoms": 120, "positions_from_the_learned_potential_A": [[-11.17, 1.6, 7.33], [-12.76, -0.0, 7.13], [-12.77, -0.0, 9.49], [-11.17, 1.6, 9.47], [-11.17, 1.6, 11.74], [-12.77, -0.0, 11.74], [-12.77, 0.0, 14.01], [-11.17, 1.59, 13.97], [-11.17, 1.59, 16.23], [-12.77, -0.0, 16.32], [-12.78, 0.01, 18.57], [-11.21, 1.56, 18.42], [-7.98, -1.6, 7.33], [-9.57, -3.19, 7.13], [-9.57, -3.19, 9.49], [-7.98, -1.6, 9.47], [-7.98, -1.6, 11.74], [-9.58, -3.19, 11.74], [-9.58, -3.19, 14.0], [-7.98, -1.6, 13.96], [-7.97, -1.58, 16.21], [-9.57, -3.19, 16.36], [-9.53, -3.13, 18.64], [-7.98, -1.55, 18.37], [-7.98, 1.6, 7.33], [-9.57, -0.0, 7.13], [-9.57, -0.0, 9.49], [-7.98, 1.6, 9.47], [-7.98, 1.6, 11.74], [-9.58, -0.0, 11.74], [-9.58, 0.0, 14.0], [-7.98, 1.6, 13.97], [-7.97, 1.58, 16.24], [-9.57, 0.0, 16.35], [-9.56, 0.03, 18.66], [-7.92, 1.58, 18.42], [-7.98, 4.79, 7.33], [-9.57, 3.19, 7.13], [-9.57, 3.19, 9.49], [-7.98, 4.79, 9.47], [-7.98, 4.79, 11.74], [-9.58, 3.19, 11.74], [-9.58, 3.19, 14.01], [-7.98, 4.79, 13.98], [-7.99, 4.78, 16.24], [-9.57, 3.17, 16.36], [-9.59, 3.13, 18.61], [-8.01, 4.78, 18.5], [-4.78, -1.6, 7.33], [-6.38, -3.19, 7.13], [-6.38, -3.19, 9.49], [-4.78, -1.6, 9.47], [-4.79, -1.6, 11.74], [-6.38, -3.19, 11.74], [-6.38, -3.2, 14.01], [-4.79, -1.6, 13.97], [-4.79, -1.61, 16.23], [-6.39, -3.2, 16.34], [-6.36, -3.21, 18.59], [-4.77, -1.65, 18.42], [-4.78, 1.6, 7.33], [-6.38, -0.0, 7.13], [-6.38, -0.0, 9.49], [-4.78, 1.6, 9.47], [-4.79, 1.6, 11.74], [-6.38, -0.0, 11.74], [-6.38, 0.0, 14.0], [-4.79, 1.6, 13.96], [-4.79, 1.6, 16.23], [-6.36, -0.01, 16.36], [-6.31, -0.02, 18.7], [-4.79, 1.65, 18.38], [-14.36, -1.6, 7.33], [-6.38, 3.19, 7.13], [-6.38, 3.19, 9.49], [-14.36, -1.6, 9.47], [-4.79, 4.79, 11.74], [-6.38, 3.19, 11.74], [-6.39, 3.2, 14.0], [-14.37, -1.59, 13.97], [-4.79, 4.79, 16.24], [-6.39, 3.2, 16.3], [-6.4, 3.19, 18.55], [-4.82, 4.8, 18.42], [-11.17, -4.79, 7.33], [-3.19, -0.0, 7.13], [-3.19, -0.0, 9.49], [-11.17, -4.79, 9.47], [-1.6, 1.6, 11.74], [-3.19, -0.0, 11.74], [-3.19, -0.0, 14.0], [-11.17, -4.78, 13.96], [-11.18, -4.77, 16.21], [-3.2, -0.0, 16.32], [-3.18, -0.04, 18.55], [-1.66, 1.59, 18.36], [-11.17, -1.6, 7.33], [-12.76, -3.19, 7.13], [-12.77, -3.19, 9.49], [-11.17, -1.6, 9.47], [-11.17, -1.6, 11.74], [-3.19, 3.19, 11.74], [-12.77, -3.18, 14.0], [-11.17, -1.59, 13.97], [-11.17, -1.59, 16.24], [-12.77, -3.17, 16.37], [-12.76, -3.14, 18.69], [-11.14, -1.59, 18.42], [-7.98, -4.79, 7.33], [-15.95, -0.0, 7.13], [-15.96, -0.0, 9.49], [-7.98, -4.79, 9.47], [-7.98, -4.79, 11.74], [0.0, 0.0, 11.74], [-9.58, -6.38, 14.02], [-7.98, -4.79, 13.98], [-7.99, -4.79, 16.25], [-0.02, 0.01, 16.39], [-0.03, 0.02, 18.62], [-7.98, -4.8, 18.53], [-6.98, 4.51, 33.19], [-4.79, 1.03, 32.86], [-3.24, -1.34, 32.02], [-7.56, 1.82, 31.87], [-5.98, -0.64, 31.31], [-7.1, 4.69, 30.75], [-5.78, 2.6, 29.91], [-3.87, -0.35, 29.46], [-8.69, 3.61, 28.73], [-6.56, 0.28, 28.51], [-1.82, 0.01, 27.82], [-6.24, 3.35, 27.43], [-4.91, 1.26, 26.53], [-2.94, -1.78, 26.14], [-7.79, 2.19, 25.43], [-2.43, 1.01, 25.23], [-7.27, 4.97, 24.49], [-5.33, 1.94, 24.13], [-3.99, -0.2, 23.31], [-8.35, 3.14, 22.67], [-6.81, 0.69, 22.18], [-1.6, -0.47, 21.93], [-6.24, 3.46, 21.25], [-4.33, 0.33, 20.94], [-10.18, 2.38, 33.19], [-7.98, -1.1, 32.86], [-6.43, -3.46, 32.02], [-10.75, -0.31, 31.87], [-9.17, -2.77, 31.31], [-10.29, 2.56, 30.75], [-8.97, 0.47, 29.91], [-7.06, -2.48, 29.46], [-11.89, 1.48, 28.73], [-9.75, -1.85, 28.51], [-5.01, -2.12, 27.82], [-9.43, 1.22, 27.43], [-8.1, -0.87, 26.53], [-6.13, -3.91, 26.14], [-10.98, 0.08, 25.42], [-5.66, -1.15, 25.24], [-10.48, 2.82, 24.46], [-8.51, -0.21, 24.1], [-7.16, -2.35, 23.25], [-11.6, 1.02, 22.64], [-9.97, -1.41, 22.13], [-4.73, -2.51, 21.93], [-9.57, 1.49, 21.13], [-7.5, -1.85, 20.79], [-13.37, 0.26, 33.19], [-11.18, -3.23, 32.86], [-9.62, -5.59, 32.02], [-4.36, 3.95, 31.87], [-2.79, 1.48, 31.31], [-13.49, 0.43, 30.75], [-12.16, -1.66, 29.91], [-10.26, -4.61, 29.46], [-15.08, -0.64, 28.73], [-3.37, 2.41, 28.51], [-8.2, -4.25, 27.82], [-12.62, -0.91, 27.43], [-11.29, -3.0, 26.53], [-9.33, -6.04, 26.14], [-4.58, 4.34, 25.43], [-8.83, -3.26, 25.22], [-13.67, 0.73, 24.45], [-11.67, -2.33, 24.1], [-10.33, -4.44, 23.24], [-14.76, -1.1, 22.66], [-3.6, 2.8, 22.21], [-7.92, -4.69, 21.74], [-12.68, -0.88, 21.16], [-10.74, -4.3, 20.78]], "relaxed_positions_A": [[-11.17, 1.6, 7.33], [-12.76, -0.0, 7.13], [-12.77, -0.0, 9.49], [-11.17, 1.6, 9.47], [-11.17, 1.6, 11.74], [-12.77, 0.0, 11.74], [-12.77, -0.0, 14.03], [-11.17, 1.59, 13.95], [-11.17, 1.58, 16.23], [-12.77, -0.0, 16.34], [-12.78, -0.0, 18.58], [-11.21, 1.57, 18.43], [-7.98, -1.6, 7.33], [-9.57, -3.19, 7.13], [-9.57, -3.19, 9.49], [-7.98, -1.6, 9.47], [-7.98, -1.6, 11.74], [-9.58, -3.19, 11.74], [-9.57, -3.2, 14.02], [-7.98, -1.6, 13.94], [-7.97, -1.58, 16.22], [-9.57, -3.19, 16.37], [-9.55, -3.14, 18.68], [-7.98, -1.56, 18.35], [-7.98, 1.6, 7.33], [-9.57, -0.0, 7.13], [-9.57, -0.0, 9.49], [-7.98, 1.6, 9.47], [-7.98, 1.6, 11.74], [-9.58, 0.0, 11.74], [-9.57, 0.0, 14.02], [-7.98, 1.6, 13.95], [-7.96, 1.58, 16.24], [-9.58, 0.0, 16.37], [-9.56, 0.02, 18.66], [-7.93, 1.59, 18.43], [-7.98, 4.79, 7.33], [-9.57, 3.19, 7.13], [-9.57, 3.19, 9.49], [-7.98, 4.79, 9.47], [-7.98, 4.79, 11.74], [-9.58, 3.19, 11.74], [-9.57, 3.19, 14.04], [-7.98, 4.79, 13.94], [-7.99, 4.79, 16.23], [-9.57, 3.18, 16.38], [-9.59, 3.14, 18.61], [-8.01, 4.78, 18.47], [-4.78, -1.6, 7.33], [-6.38, -3.19, 7.13], [-6.38, -3.19, 9.49], [-4.78, -1.6, 9.47], [-4.79, -1.6, 11.74], [-6.38, -3.19, 11.74], [-6.39, -3.19, 14.03], [-4.79, -1.59, 13.95], [-4.79, -1.61, 16.23], [-6.38, -3.21, 16.35], [-6.37, -3.2, 18.57], [-4.78, -1.64, 18.44], [-4.78, 1.6, 7.33], [-6.38, -0.0, 7.13], [-6.38, -0.0, 9.49], [-4.78, 1.6, 9.47], [-4.79, 1.6, 11.74], [-6.38, 0.0, 11.74], [-6.39, 0.0, 14.01], [-4.79, 1.59, 13.94], [-4.78, 1.61, 16.24], [-6.37, 0.0, 16.37], [-6.33, -0.01, 18.7], [-4.8, 1.65, 18.39], [-14.36, -1.6, 7.33], [-6.38, 3.19, 7.13], [-6.38, 3.19, 9.49], [-14.36, -1.6, 9.47], [-4.79, 4.79, 11.74], [-6.38, 3.19, 11.74], [-6.39, 3.2, 14.02], [-14.36, -1.6, 13.95], [-4.78, 4.79, 16.23], [-6.39, 3.2, 16.32], [-6.38, 3.2, 18.57], [-4.81, 4.8, 18.42], [-11.17, -4.79, 7.33], [-3.19, -0.0, 7.13], [-3.19, -0.0, 9.49], [-11.17, -4.79, 9.47], [-1.6, 1.6, 11.74], [-3.19, 0.0, 11.74], [-3.19, -0.0, 14.02], [-11.17, -4.79, 13.94], [-11.18, -4.77, 16.22], [-3.2, -0.01, 16.32], [-3.19, -0.03, 18.55], [-1.64, 1.57, 18.36], [-11.17, -1.6, 7.33], [-12.76, -3.19, 7.13], [-12.77, -3.19, 9.49], [-11.17, -1.6, 9.47], [-11.17, -1.6, 11.74], [-3.19, 3.19, 11.74], [-12.77, -3.19, 14.02], [-11.17, -1.6, 13.95], [-11.15, -1.6, 16.24], [-12.77, -3.18, 16.38], [-12.75, -3.17, 18.67], [-11.16, -1.6, 18.43], [-7.98, -4.79, 7.33], [-15.95, -0.0, 7.13], [-15.96, -0.0, 9.49], [-7.98, -4.79, 9.47], [-7.98, -4.79, 11.74], [0.0, 0.0, 11.74], [-9.58, -6.38, 14.04], [-7.98, -4.78, 13.95], [-7.99, -4.78, 16.23], [-0.01, 0.0, 16.39], [-0.02, 0.03, 18.59], [-7.98, -4.8, 18.52], [-6.99, 4.53, 33.24], [-4.8, 1.04, 32.9], [-3.24, -1.32, 32.07], [-7.56, 1.84, 31.91], [-5.99, -0.63, 31.35], [-7.11, 4.7, 30.79], [-5.79, 2.62, 29.95], [-3.88, -0.34, 29.51], [-8.7, 3.63, 28.77], [-6.57, 0.29, 28.55], [-1.83, 0.02, 27.87], [-6.25, 3.37, 27.48], [-4.92, 1.27, 26.57], [-2.95, -1.76, 26.19], [-7.78, 2.2, 25.48], [-2.44, 1.02, 25.25], [-7.27, 4.97, 24.53], [-5.31, 1.91, 24.16], [-3.95, -0.24, 23.32], [-8.36, 3.12, 22.71], [-6.81, 0.68, 22.2], [-1.56, -0.47, 21.98], [-6.25, 3.43, 21.26], [-4.33, 0.31, 20.97], [-10.18, 2.4, 33.24], [-7.99, -1.09, 32.9], [-6.43, -3.45, 32.07], [-10.75, -0.29, 31.91], [-9.18, -2.76, 31.35], [-10.3, 2.58, 30.79], [-8.98, 0.49, 29.95], [-7.07, -2.46, 29.51], [-11.89, 1.5, 28.77], [-9.76, -1.83, 28.55], [-5.02, -2.11, 27.87], [-9.44, 1.24, 27.48], [-8.11, -0.85, 26.57], [-6.14, -3.89, 26.19], [-10.98, 0.09, 25.47], [-5.66, -1.14, 25.25], [-10.48, 2.82, 24.5], [-8.53, -0.19, 24.14], [-7.17, -2.32, 23.25], [-11.59, 1.04, 22.67], [-9.99, -1.39, 22.19], [-4.74, -2.52, 21.97], [-9.57, 1.48, 21.15], [-7.53, -1.83, 20.82], [-13.38, 0.27, 33.24], [-11.18, -3.21, 32.9], [-9.63, -5.58, 32.07], [-4.37, 3.97, 31.91], [-2.8, 1.5, 31.35], [-13.49, 0.45, 30.79], [-12.17, -1.64, 29.95], [-10.26, -4.59, 29.51], [-15.09, -0.63, 28.77], [-3.38, 2.42, 28.55], [-8.21, -4.23, 27.87], [-12.63, -0.89, 27.48], [-11.3, -2.98, 26.57], [-9.33, -6.02, 26.19], [-4.58, 4.33, 25.48], [-8.84, -3.25, 25.24], [-13.68, 0.72, 24.49], [-11.68, -2.33, 24.15], [-10.33, -4.45, 23.26], [-14.75, -1.1, 22.7], [-3.59, 2.81, 22.22], [-7.95, -4.68, 21.84], [-12.68, -0.87, 21.19], [-10.77, -4.19, 20.85]], "largest_force_eV_per_A": 0.033}, "run_times": ["structure search with the learned potential PET-MAD and D3 (192 atoms): 170 s on 16 vCPUs (Intel Xeon).", "r²SCAN+rVV10 relaxation of a slab in our DFT code, 3 runs (72 to 192 atoms): 134 to 804 s each on 16 vCPUs (Intel Xeon).", "r²SCAN+rVV10 single point of a slab in our DFT code (192 atoms): 775 s on 60 vCPUs (Intel Xeon).", "r²SCAN+rVV10 single point of a slab in our DFT code, 2 runs (72 to 120 atoms): 287 to 415 s each on 16 vCPUs (Intel Xeon)."]}